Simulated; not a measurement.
{"formula": "YSc3O6", "space_group": "P2_1/m", "property": "point defect", "of": {"defect": "Mg on Y's site"}, "method": {"name": "DD-RSH-CAM supercell at one k-point, with the atoms held where r²SCAN left them after a search in PBEsol, and corrected for its size", "program": "VASP 6.6.1, with our DFT code for the band gap and the permittivities, and pydefect 0.10.1 for the correction", "known_error": "Four deep acceptors' levels were 0.4 to 1.2 eV deeper than measured."}, "notes": ["Charges from +1 to −1 were calculated, in a supercell of 80 atoms whose images lie 10.2 Å apart. There, at one mean-value k-point, away from Γ, VASP relaxed seven defect structures with PBEsol, and then, with r²SCAN, the best at each charge that the defect held. A relaxation stops, often at its first step in the second functional, once it is predicted to gain under 4 meV more in the first or 8 meV in the second, and that gain is counted. One that runs out of steps may have up to 50 meV left. The size correction (after Kumagai and Oba) uses a static permittivity of 18 to 22 by axis.", "This Mg has no valence electron left to give once the defect's charge is −1, so at +1 the further holes are on the host's atoms, some of which may have formed a new bond. Only the nearest neighbours are listed, so longer bonds may be left out.", "The remaining notes are on the crystal's structure and ground state.", "The gap in r²SCAN is typically 20 to 30% too narrow, by our tests."], "caution": "Some of these results are doubtful; see the notes after them.", "values": {"host_band_gap_eV": 5.42, "stable_charges": [1, 0, -1], "transition_levels": [{"charges": "+1/0", "above_valence_band_eV": 1.47, "below_conduction_band_eV": 3.95}, {"charges": "0/-1", "above_valence_band_eV": 1.49, "below_conduction_band_eV": 3.93}]}, "structure": {"cell": {"a": 8.65, "b": 3.183, "c": 8.791, "beta": 108.04}, "sites": [["Y", "2e", 0.0567, 0.25, 0.1948], ["Sc", "2e", 0.1676, 0.25, 0.5907], ["Sc", "2e", 0.4519, 0.25, 0.3308], ["Sc", "2e", 0.677, 0.25, 0.0091], ["O", "2e", 0.1179, 0.25, 0.9559], ["O", "2e", 0.3975, 0.25, 0.5584], ["O", "2e", 0.465, 0.25, 0.102], ["O", "2e", 0.7219, 0.25, 0.7703], ["O", "2e", 0.7949, 0.25, 0.2573], ["O", "2e", 0.9243, 0.25, 0.5924]], "relaxed_in": "r²SCAN", "starting_structure": "a calculated one from the Alexandria database"}, "ground_state": {"method": "r²SCAN", "program": "our DFT code", "energy_above_hull_meV_per_atom": 42, "magnetic_order": "none"}, "notes_on_the_results": {"notes": ["VASP then ran DD-RSH-CAM on three of the defect's structures and on the perfect cell, with the atoms held. Those are the states that were stable in r²SCAN or might become so, and the hybrid hasn't tested any other charge. The valence-band top is the perfect cell's highest level, moved by r²SCAN's step from its k-point to the true top, and the gap of 5.4 eV is DD-RSH-CAM's by our DFT code. DD-RSH-CAM's share of exact exchange falls from 100% at short range to 22% at long range, which is the inverse of the crystal's electronic permittivity, and is half way between at 0.3 Å.", "As the Fermi level rises through the gap, the defect's charge goes from +1 to 0, then −1. (+1/0) lies 1.47 eV above the valence-band top and 3.95 eV below the conduction-band bottom. (0/−1) lies 1.49 eV above the valence-band top and 3.93 eV below the conduction-band bottom.", "Counting from the valence-band top, the study from r²SCAN's energies, in HSE06's gap of 4.3 eV, has (+1/0) unsettled at 0.43 eV; (0/−1) at 0.75 eV. That puts (0/−1) 3.52 eV below HSE06's conduction-band bottom. That study's energy at a charge of 0 isn't plain r²SCAN's, whose self-interaction tends to spread a carrier. The trapped hole's energy is taken from its orbital, as calculated in the same structure without that carrier.", "At a charge of −1, it has 5 O at 2.01 to 2.37 Å, where Y had 8 O at 2.31 to 2.49 Å (of which 3 O are now 2.74 to 2.93 Å away), and lies 0.4 Å off the site. At a charge of 0, with one unpaired electron and 74% of the atoms' spin on one O, it has 5 O at 2.09 to 2.24 Å, where Y had 8 O at 2.31 to 2.49 Å (of which 3 O are now 2.79 to 2.85 Å away), and lies 0.5 Å off the site. At a charge of +1, it has 7 O at 2.00 to 2.43 Å, where Y had 8 O at 2.31 to 2.49 Å (of which 1 O is now 2.93 Å away), and lies 0.4 Å off the site, and one O atom has moved 0.9 Å towards the defect's site.", "At a charge of +1, DD-RSH-CAM leaves a force of 1.3 eV/Å, net of any in the perfect cell, on an atom, so that state might gain up to some tenths of an eV by relaxing. With self-interaction taken out, the study in r²SCAN traps a hole 0.75 eV from the valence-band top, at a charge of 0. Methods can differ by half an eV or more on such a carrier, even on one structure.", "The charge 0 is stable by only 0.01 eV, which is within this method's error, so it may not be stable at all. In the study in r²SCAN, the last hole at a charge of +1 is bound hardly more deeply, if at all, than one that traps itself in the perfect crystal, which gains 0.32 eV with its self-interaction avoided. So it may belong or pass to the host, and that charge may not be stable. In our tests on nine oxides of Zn, Cd or main-group metals, DD-RSH-CAM's gap was always wider than the measured one, by 0.7 eV on average. So this gap may be too wide, and levels may lie nearer one edge or both than is given."]}, "run_times": {"this_property": ["Our DFT code, r²SCAN DFPT permittivity and Born charges with their ground state (20 atoms, 48 k-points, further k-points of its own for the field's response): 3 s on one H100 GPU.", "Our DFT code, RPA@r²SCAN dielectric matrix at one q-point with its ground state (20 atoms, 3 k-points, 960 empty bands, 150 eV screening cutoff): 13 s on 16 vCPUs (AMD EPYC).", "Our DFT code, DD-RSH-CAM single point (20 atoms, 30 k-points): 44 s on 16 vCPUs (AMD EPYC).", "Our DFT code, r²SCAN single point (20 atoms, 48 k-points): 11 s on 4 vCPUs (Intel Xeon 6975P-C).", "Our DFT code, HSE06 single point (20 atoms, 30 k-points): 38 s on 16 vCPUs (Intel Xeon).", "Our DFT code, r²SCAN single point with band energies (20 atoms, 84 k-points, bands at 4 k-points): 5 s on 16 vCPUs (AMD EPYC).", "Our DFT code, r²SCAN DFPT Γ-point phonons, permittivity and Born charges with their ground state (20 atoms, 48 k-points, further k-points of its own for the field's response): 5 s on one H100 GPU.", "pydefect, finite-size charge corrections, 17 runs: 2 to 4 s each on 4 vCPUs, summing to 49 s.", "Its runs, timed or not, include those on the perfect crystal, and the semilocal search for the defect's structures."]}}